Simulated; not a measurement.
{"formula": "Sc3Ge7", "space_group": "Cmmm", "property": "surface energy and work function", "of": {"face": "(0 0 1)", "terminations": ["Sc2Ge3, with ScGe4 at 1.95 Å beneath it as cut", "ScGe4, with Sc2Ge3 at 1.96 Å beneath it as cut"]}, "method": {"name": "r²SCAN on a slab", "program": "dft", "known_error": "In our r²SCAN tests, work functions were 0.2 eV too low on average and up to 0.7 (37 faces of 16 crystals), and five elements' mean surface energies within 21% of measurement; compounds' are untested."}, "notes": ["The surface stress is rough: in our test on one face of a metal, it went from 0.8 to 1.9 N/m with the mesh and the thickness.", "The cut breaks 25.9 Sc–Ge (2.74 to 3.08 Å) and 12.9 Ge–Ge (2.74 to 3.02 Å) bonds per nm², for the two new faces together.", "The slab's two sides differ, so its energy and stress are their means, and any pair of numbers is in the order of the terminations.", "The slab is bare and stoichiometric. A learned potential (PET-OMat) chose its cut and starting positions, from which r²SCAN relaxed it, with its middle held. A reconstruction may have been missed, and no other thickness was tried."], "values": {"mean_surface_energy_J_per_m2": 1.08, "work_function_eV": [3.83, 4.42], "mean_tensile_surface_stress_averaged_over_directions_N_per_m": 1.3, "outer_atoms_move_out_from_slab_middle_A": [{"Sc": -0.17, "Ge": {"least": 0.05, "greatest": 0.28}}, {"Ge": 0.04, "Sc": -0.11}]}, "structure": {"cell": {"a": 3.843, "b": 24.123, "c": 3.91}, "sites": [["Sc", "2a", 0, 0, 0], ["Sc", "4j", 0, 0.3144, 0.5], ["Ge", "2c", 0.5, 0, 0.5], ["Ge", "4i", 0, 0.2156, 0], ["Ge", "4i", 0, 0.4045, 0], ["Ge", "4j", 0, 0.0944, 0.5]], "relaxed_in": "r²SCAN", "starting_structure": "a calculated one from the Open Quantum Materials Database", "slab": {"atoms": 30, "thickness_A": 11.7, "surface_cell": {"a": 3.84, "b": 12.21, "gamma": 99.1}}}, "ground_state": {"method": "r²SCAN", "program": "dft", "energy_above_hull_meV_per_atom": 83, "magnetic_order": "none"}, "run_times": {"this_property": ["The learned potential PET-OMat, first guess at the structure, which DFT may not use (10 atoms): 9 s on 4 vCPUs (AMD EPYC).", "The learned potential PET-OMat, screening and relaxations of candidate slabs, 3 runs (at most 112 atoms): from 49 s (1 face) to 4.2 min (14 faces) on 16 vCPUs, summing to 5.9 min.", "r²SCAN relaxation in a fixed cell, 5 runs (cell with vacuum): from 17 s (10 atoms, 100 k-points, 5 steps) to 1.7 min (60 atoms, 15 k-points, 7 steps) on 16 vCPUs (Intel Xeon), summing to 5.3 min.", "r²SCAN single point (10 atoms, 210 k-points, cell with vacuum): 62 s on 4 vCPUs (Intel Xeon).", "r²SCAN single point, 9 runs: from 34 s (10 atoms, 1,260 k-points) to 1.7 min (30 atoms, 70 k-points, cell with vacuum) on 16 vCPUs (Intel Xeon), summing to 9.1 min.", "Together these used 5.5 vCPU-hours.", "These runs were for 5 cuts of its faces together."]}}